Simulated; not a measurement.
{"material": "amorphous Ge₀.₆Ga₀.₄O₁.₈ on 4H-SiC", "family": "amorphous insulators on GaN and silicon carbide", "design": {"channel": "4H-SiC", "host": "Ge", "guest": "Ga", "share": 0.4, "nitrogen": 0}, "what": "one periodic stack of amorphous Ge₀.₆Ga₀.₄O₁.₈ and 4H-SiC(0001), with two interfaces", "formula": "Ga16C120Ge24H24O84Si120", "method": "Quenched from the melt with the learned potential PET-MAD, and partly relaxed in r²SCAN with the channel's inner planes held. The barriers use this stack's line-up, HSE06 edges for the channel, and dielectric-dependent PBE0 edges for the vibrating glass. The channel is two mirrored halves, whose backs are capped with hydrogen and face each other across a gap.", "check_against_measurements": {"summary": "Barriers for holes were compared with 18 photoemission values from three groups, mostly of simple oxides on GaN. A change of insulator within one group's values was 0.63 eV off, against 1.03 eV for predicting no change, but among the metal oxides alone it was hardly better than predicting no change. Barriers for electrons failed the same check (1.6 eV off, no better than no change), and oxynitrides, the interface's own dipole and the other properties are unchecked.", "properties": {"barrier for holes": {"bar": "missed, with an error in a change of 0.63 eV, where 0.5 was allowed and predicting no change gives 1.03", "least_change_taken_as_resolved": "0.65 eV"}}, "failed": {"barrier for electrons": "an error in a change of 1.63 eV, against a bar of 0.50 and 1.60 for predicting no change"}}, "known_limit": "Against 12 measured cases on GaN and SiC, ten of this method's conduction edges were within about 0.8 eV, as often high as low. MgO's was about 3 eV too low, and that of an oxide of Al and Ti 1.5 eV too high. So a change in the barrier for electrons between insulators was no better than predicting none.", "caveats": ["By our own rule, a cell is partly crystallised if its cations' strongest Bragg peak is over half a perfect crystal's. Glassy ones have 0.15 to 0.4 of it, and some lie between.", "The hybrid's gaps of these glasses can miss those of real films by about 2 eV either way. Silica's is 9.9 eV against a measured 8.9 (Afanas'ev and Stesmans, 2000), and MgO's barriers on GaN are 2.3 eV for holes and 0.1 for electrons, against a measured 1.2 and 2.8 (Supardan and colleagues, 2019)."], "quench_ps": 13.8, "partly_crystallised": false, "strongest_bragg_peak_of_the_cations": 0.189, "barriers_ev": {"electrons": -0.63, "holes": 3.385}, "r2scan_gap_at_one_k_point_ev": 1.581, "largest_force_left_ev_angstrom": 0.111, "structure_from_learned_potential": {"lattice_angstrom": [[9.228, 5.328, 0.0], [-9.228, 5.328, 0.0], [0.0, 0.0, 47.431]], "sites_fractional": [["Si", 0.997, 0.5011, 0.5783], ["Si", 0.1669, 0.837, 0.5778], ["Si", 0.9981, 0.0002, 0.5765], ["Si", 0.1649, 0.3326, 0.5759], ["Si", 0.3333, 0.6678, 0.5788], ["Si", 0.3264, 0.1669, 0.5769], ["Si", 0.4972, 0.5005, 0.5772], ["Si", 0.6661, 0.843, 0.5801], ["Si", 0.5031, 0.0057, 0.5785], ["Si", 0.6603, 0.3357, 0.5783], ["Si", 0.8351, 0.6716, 0.5776], ["Si", 0.8367, 0.1729, 0.5782], ["C", 0.1657, 0.6686, 0.5655], ["C", 0.3344, 0.0028, 0.5651], ["C", 0.1626, 0.1658, 0.563], ["C", 0.3321, 0.5014, 0.5643], ["C", 0.4991, 0.8363, 0.5652], ["C", 0.4954, 0.3332, 0.564], ["C", 0.6663, 0.6724, 0.5663], ["C", 0.8328, 0.0034, 0.5648], ["C", 0.6684, 0.1722, 0.565], ["C", 0.8302, 0.5019, 0.5651], ["C", 0.0002, 0.8354, 0.5637], ["C", 0.0007, 0.3377, 0.564], ["Si", 0.1666, 0.6669, 0.5253], ["Si", 0.3338, 0.0003, 0.525], ["Si", 0.1658, 0.1663, 0.524], ["Si", 0.3332, 0.5005, 0.5247], ["Si", 0.5, 0.8338, 0.5253], ["Si", 0.4993, 0.3331, 0.5246], ["Si", 0.6667, 0.6683, 0.5254], ["Si", 0.8328, 0.0003, 0.525], ["Si", 0.667, 0.1678, 0.5251], ["Si", 0.8327, 0.5001, 0.525], ["Si", 0.0, 0.8335, 0.5244], ["Si", 0.9998, 0.3341, 0.5246], ["C", 0.1667, 0.5, 0.5115], ["C", 0.3333, 0.8333, 0.5115], ["C", 0.1667, 1.0, 0.5115], ["C", 0.3333, 0.3333, 0.5115], ["C", 0.5, 0.6667, 0.5115], ["C", 0.5, 0.1667, 0.5115], ["C", 0.6667, 0.5, 0.5115], ["C", 0.8333, 0.8333, 0.5115], ["C", 0.6667, 1.0, 0.5115], ["C", 0.8333, 0.3333, 0.5115], ["C", 0.0, 0.6667, 0.5115], ["C", 0.0, 0.1667, 0.5115], ["Si", 0.1667, 0.5, 0.4716], ["Si", 0.3333, 0.8333, 0.4716], ["Si", 0.1667, 1.0, 0.4716], ["Si", 0.3333, 0.3333, 0.4716], ["Si", 0.5, 0.6667, 0.4716], ["Si", 0.5, 0.1667, 0.4716], ["Si", 0.6667, 0.5, 0.4716], ["Si", 0.8333, 0.8333, 0.4716], ["Si", 0.6667, 1.0, 0.4716], ["Si", 0.8333, 0.3333, 0.4716], ["Si", 0.0, 0.6667, 0.4716], ["Si", 0.0, 0.1667, 0.4716], ["C", 0.1667, 0.6667, 0.4583], ["C", 0.3333, 0.0, 0.4583], ["C", 0.1667, 0.1667, 0.4583], ["C", 0.3333, 0.5, 0.4583], ["C", 0.5, 0.8333, 0.4583], ["C", 0.5, 0.3333, 0.4583], ["C", 0.6667, 0.6667, 0.4583], ["C", 0.8333, 0.0, 0.4583], ["C", 0.6667, 0.1667, 0.4583], ["C", 0.8333, 0.5, 0.4583], ["C", 0.0, 0.8333, 0.4583], ["C", 0.0, 0.3333, 0.4583], ["Si", 0.1667, 0.6667, 0.4185], ["Si", 0.3333, 0.0, 0.4185], ["Si", 0.1667, 0.1667, 0.4185], ["Si", 0.3333, 0.5, 0.4185], ["Si", 0.5, 0.8333, 0.4185], ["Si", 0.5, 0.3333, 0.4185], ["Si", 0.6667, 0.6667, 0.4185], ["Si", 0.8333, 0.0, 0.4185], ["Si", 0.6667, 0.1667, 0.4185], ["Si", 0.8333, 0.5, 0.4185], ["Si", 0.0, 0.8333, 0.4185], ["Si", 0.0, 0.3333, 0.4185], ["C", 1.0, 0.5, 0.4054], ["C", 0.1667, 0.8333, 0.4054], ["C", 0.0, 0.0, 0.4054], ["C", 0.1667, 0.3333, 0.4054], ["C", 0.3333, 0.6667, 0.4054], ["C", 0.3333, 0.1667, 0.4054], ["C", 0.5, 0.5, 0.4054], ["C", 0.6667, 0.8333, 0.4054], ["C", 0.5, 1.0, 0.4054], ["C", 0.6667, 0.3333, 0.4054], ["C", 0.8333, 0.6667, 0.4054], ["C", 0.8333, 0.1667, 0.4054], ["Si", 1.0, 0.5, 0.3654], ["Si", 0.1667, 0.8333, 0.3654], ["Si", 0.0, 0.0, 0.3654], ["Si", 0.1667, 0.3333, 0.3654], ["Si", 0.3333, 0.6667, 0.3654], ["Si", 0.3333, 0.1667, 0.3654], ["Si", 0.5, 0.5, 0.3654], ["Si", 0.6667, 0.8333, 0.3654], ["Si", 0.5, 1.0, 0.3654], ["Si", 0.6667, 0.3333, 0.3654], ["Si", 0.8333, 0.6667, 0.3654], ["Si", 0.8333, 0.1667, 0.3654], ["C", 0.1667, 0.6667, 0.3521], ["C", 0.3333, 0.0, 0.3521], ["C", 0.1667, 0.1667, 0.3521], ["C", 0.3333, 0.5, 0.3521], ["C", 0.5, 0.8333, 0.3521], ["C", 0.5, 0.3333, 0.3521], ["C", 0.6667, 0.6667, 0.3521], ["C", 0.8333, 0.0, 0.3521], ["C", 0.6667, 0.1667, 0.3521], ["C", 0.8333, 0.5, 0.3521], ["C", 0.0, 0.8333, 0.3521], ["C", 0.0, 0.3333, 0.3521], ["H", 0.1667, 0.6667, 0.3296], ["H", 0.3333, 0.0, 0.3296], ["H", 0.1667, 0.1667, 0.3296], ["H", 0.3333, 0.5, 0.3296], ["H", 0.5, 0.8333, 0.3296], ["H", 0.5, 0.3333, 0.3296], ["H", 0.6667, 0.6667, 0.3296], ["H", 0.8333, 0.0, 0.3296], ["H", 0.6667, 0.1667, 0.3296], ["H", 0.8333, 0.5, 0.3296], ["H", 0.0, 0.8333, 0.3296], ["H", 0.0, 0.3333, 0.3296], ["Si", 0.0015, 0.5009, 0.9994], ["Si", 0.1667, 0.8344, 0.0008], ["Si", 0.9995, 0.9996, 0.9998], ["Si", 0.1668, 0.3346, 0.9997], ["Si", 0.3286, 0.6634, 0.999], ["Si", 0.3362, 0.171, 0.9996], ["Si", 0.4996, 0.5015, 0.0007], ["Si", 0.6661, 0.8358, 0.9983], ["Si", 0.4971, 0.0018, 0.9994], ["Si", 0.6655, 0.3356, 0.0002], ["Si", 0.8349, 0.6691, 0.9997], ["Si", 0.8321, 0.1671, 0.9998], ["C", 0.166, 0.6674, 0.0134], ["C", 0.3324, 0.0024, 0.0132], ["C", 0.1668, 0.1676, 0.0123], ["C", 0.3328, 0.5007, 0.0135], ["C", 0.4979, 0.8331, 0.0117], ["C", 0.5002, 0.3354, 0.0143], ["C", 0.6675, 0.6697, 0.0124], ["C", 0.8327, 0.9998, 0.0128], ["C", 0.665, 0.1677, 0.013], ["C", 0.8346, 0.5015, 0.0124], ["C", 0.9999, 0.8343, 0.014], ["C", 0.9999, 0.3341, 0.0132], ["Si", 0.1665, 0.6666, 0.053], ["Si", 0.3333, 0.0007, 0.053], ["Si", 0.1667, 0.1669, 0.0526], ["Si", 0.3331, 0.5001, 0.053], ["Si", 0.4996, 0.833, 0.0523], ["Si", 0.4999, 0.3334, 0.0534], ["Si", 0.667, 0.6676, 0.0526], ["Si", 0.8331, 0.9996, 0.0527], ["Si", 0.6662, 0.1668, 0.0528], ["Si", 0.8338, 0.5003, 0.0527], ["Si", 0.9998, 0.8334, 0.0532], ["Si", 0.0001, 0.3335, 0.0528], ["C", 0.1667, 0.5, 0.0662], ["C", 0.3333, 0.8333, 0.0662], ["C", 0.1667, 1.0, 0.0662], ["C", 0.3333, 0.3333, 0.0662], ["C", 0.5, 0.6667, 0.0662], ["C", 0.5, 0.1667, 0.0662], ["C", 0.6667, 0.5, 0.0662], ["C", 0.8333, 0.8333, 0.0662], ["C", 0.6667, 1.0, 0.0662], ["C", 0.8333, 0.3333, 0.0662], ["C", 0.0, 0.6667, 0.0662], ["C", 0.0, 0.1667, 0.0662], ["Si", 0.1667, 0.5, 0.1062], ["Si", 0.3333, 0.8333, 0.1062], ["Si", 0.1667, 1.0, 0.1062], ["Si", 0.3333, 0.3333, 0.1062], ["Si", 0.5, 0.6667, 0.1062], ["Si", 0.5, 0.1667, 0.1062], ["Si", 0.6667, 0.5, 0.1062], ["Si", 0.8333, 0.8333, 0.1062], ["Si", 0.6667, 1.0, 0.1062], ["Si", 0.8333, 0.3333, 0.1062], ["Si", 0.0, 0.6667, 0.1062], ["Si", 0.0, 0.1667, 0.1062], ["C", 0.1667, 0.6667, 0.1195], ["C", 0.3333, 0.0, 0.1195], ["C", 0.1667, 0.1667, 0.1195], ["C", 0.3333, 0.5, 0.1195], ["C", 0.5, 0.8333, 0.1195], ["C", 0.5, 0.3333, 0.1195], ["C", 0.6667, 0.6667, 0.1195], ["C", 0.8333, 0.0, 0.1195], ["C", 0.6667, 0.1667, 0.1195], ["C", 0.8333, 0.5, 0.1195], ["C", 0.0, 0.8333, 0.1195], ["C", 0.0, 0.3333, 0.1195], ["Si", 0.1667, 0.6667, 0.1593], ["Si", 0.3333, 0.0, 0.1593], ["Si", 0.1667, 0.1667, 0.1593], ["Si", 0.3333, 0.5, 0.1593], ["Si", 0.5, 0.8333, 0.1593], ["Si", 0.5, 0.3333, 0.1593], ["Si", 0.6667, 0.6667, 0.1593], ["Si", 0.8333, 0.0, 0.1593], ["Si", 0.6667, 0.1667, 0.1593], ["Si", 0.8333, 0.5, 0.1593], ["Si", 0.0, 0.8333, 0.1593], ["Si", 0.0, 0.3333, 0.1593], ["C", 1.0, 0.5, 0.1724], ["C", 0.1667, 0.8333, 0.1724], ["C", 0.0, 0.0, 0.1724], ["C", 0.1667, 0.3333, 0.1724], ["C", 0.3333, 0.6667, 0.1724], ["C", 0.3333, 0.1667, 0.1724], ["C", 0.5, 0.5, 0.1724], ["C", 0.6667, 0.8333, 0.1724], ["C", 0.5, 1.0, 0.1724], ["C", 0.6667, 0.3333, 0.1724], ["C", 0.8333, 0.6667, 0.1724], ["C", 0.8333, 0.1667, 0.1724], ["Si", 1.0, 0.5, 0.2123], ["Si", 0.1667, 0.8333, 0.2123], ["Si", 0.0, 0.0, 0.2123], ["Si", 0.1667, 0.3333, 0.2123], ["Si", 0.3333, 0.6667, 0.2123], ["Si", 0.3333, 0.1667, 0.2123], ["Si", 0.5, 0.5, 0.2123], ["Si", 0.6667, 0.8333, 0.2123], ["Si", 0.5, 1.0, 0.2123], ["Si", 0.6667, 0.3333, 0.2123], ["Si", 0.8333, 0.6667, 0.2123], ["Si", 0.8333, 0.1667, 0.2123], ["C", 0.1667, 0.6667, 0.2256], ["C", 0.3333, 0.0, 0.2256], ["C", 0.1667, 0.1667, 0.2256], ["C", 0.3333, 0.5, 0.2256], ["C", 0.5, 0.8333, 0.2256], ["C", 0.5, 0.3333, 0.2256], ["C", 0.6667, 0.6667, 0.2256], ["C", 0.8333, 0.0, 0.2256], ["C", 0.6667, 0.1667, 0.2256], ["C", 0.8333, 0.5, 0.2256], ["C", 0.0, 0.8333, 0.2256], ["C", 0.0, 0.3333, 0.2256], ["H", 0.1667, 0.6667, 0.2482], ["H", 0.3333, 0.0, 0.2482], ["H", 0.1667, 0.1667, 0.2482], ["H", 0.3333, 0.5, 0.2482], ["H", 0.5, 0.8333, 0.2482], ["H", 0.5, 0.3333, 0.2482], ["H", 0.6667, 0.6667, 0.2482], ["H", 0.8333, 0.0, 0.2482], ["H", 0.6667, 0.1667, 0.2482], ["H", 0.8333, 0.5, 0.2482], ["H", 0.0, 0.8333, 0.2482], ["H", 0.0, 0.3333, 0.2482], ["Ge", 0.5948, 0.6058, 0.7155], ["O", 0.1438, 0.4704, 0.8652], ["O", 0.5196, 0.3748, 0.9151], ["O", 0.3606, 0.2921, 0.6563], ["Ge", 0.5271, 0.3945, 0.6362], ["O", 0.2394, 0.2652, 0.8811], ["O", 0.5571, 0.9305, 0.7571], ["O", 0.8259, 0.1577, 0.9664], ["O", 0.773, 0.0147, 0.9111], ["O", 0.2974, 0.5514, 0.8156], ["O", 0.0203, 0.8382, 0.915], ["Ga", 0.8446, 0.5205, 0.6409], ["O", 0.9764, 0.1612, 0.869], ["O", 0.6368, 0.1743, 0.9197], ["Ge", 0.8078, 0.8793, 0.816], ["O", 0.1355, 0.0366, 0.7696], ["Ga", 0.9233, 0.3129, 0.7799], ["O", 0.1516, 0.313, 0.6104], ["Ge", 0.9773, 0.8985, 0.7535], ["O", 0.7493, 0.8608, 0.8547], ["O", 0.1616, 0.846, 0.6123], ["O", 0.8854, 0.3897, 0.6596], ["O", 0.601, 0.6465, 0.7538], ["Ga", 0.9828, 0.3257, 0.6356], ["O", 0.1778, 0.2637, 0.8229], ["Ga", 0.5933, 0.6959, 0.873], ["O", 0.4854, 0.8495, 0.6584], ["O", 0.9722, 0.3736, 0.8162], ["O", 0.969, 0.9429, 0.7181], ["O", 0.4834, 0.0016, 0.9656], ["Ge", 0.1226, 0.0043, 0.6962], ["O", 0.3077, 0.168, 0.6111], ["Ga", 0.119, 0.7179, 0.6824], ["O", 0.9365, 0.7178, 0.7557], ["Ge", 0.2745, 0.6407, 0.8847], ["Ge", 0.0466, 0.4274, 0.7204], ["O", 0.9767, 0.7145, 0.6578], ["O", 0.8277, 0.8614, 0.7766], ["O", 0.0091, 0.571, 0.7079], ["Ge", 0.1903, 0.1971, 0.6355], ["O", 0.48, 0.8558, 0.9191], ["O", 0.4893, 0.4928, 0.6114], ["O", 0.105, 0.2716, 0.6593], ["Ga", 0.8096, 0.1933, 0.9305], ["O", 0.1984, 0.8952, 0.6993], ["O", 0.3355, 0.6603, 0.6125], ["Ge", 0.1772, 0.8948, 0.8942], ["O", 0.3334, 0.0177, 0.9129], ["O", 0.2189, 0.4652, 0.7127], ["O", 0.6897, 0.3769, 0.8278], ["Ge", 0.621, 0.9782, 0.6367], ["O", 0.1836, 0.7359, 0.8867], ["Ga", 0.1097, 0.1089, 0.8548], ["O", 0.3055, 0.6415, 0.9649], ["O", 0.6943, 0.9551, 0.8108], ["Ge", 0.6376, 0.8475, 0.9281], ["O", 0.8509, 0.6833, 0.965], ["Ge", 0.1394, 0.4177, 0.8291], ["Ge", 0.0191, 0.8479, 0.6308], ["Ga", 0.3677, 0.5024, 0.7853], ["O", 0.002, 0.986, 0.9651], ["O", 0.6458, 0.3483, 0.6129], ["O", 0.6723, 0.4857, 0.6581], ["O", 0.1417, 0.9622, 0.8642], ["Ge", 0.5067, 0.3484, 0.9505], ["O", 0.8586, 0.6862, 0.6124], ["Ge", 0.5871, 0.1907, 0.8404], ["O", 0.6895, 0.1387, 0.8601], ["O", 0.2498, 0.5239, 0.914], ["O", 0.1039, 0.0131, 0.6579], ["O", 0.7614, 0.6339, 0.7073], ["Ga", 0.7815, 0.2487, 0.6871], ["O", 0.1928, 0.6275, 0.6628], ["Ga", 0.4332, 0.32, 0.882], ["O", 0.6568, 0.3451, 0.9658], ["Ge", 0.0068, 0.8344, 0.9512], ["O", 0.9633, 0.1671, 0.775], ["O", 0.2242, 0.1869, 0.7081], ["O", 0.0062, 0.9937, 0.6118], ["O", 0.5531, 0.5106, 0.8604], ["O", 0.4459, 0.1983, 0.8571], ["O", 0.9275, 0.2553, 0.7081], ["Ga", 0.6303, 0.2775, 0.7488], ["O", 0.5007, 0.4949, 0.9662], ["Ga", 0.7781, 0.0402, 0.8708], ["O", 0.3552, 0.1902, 0.965], ["O", 0.9943, 0.0082, 0.8203], ["Ga", 0.2773, 0.394, 0.6834], ["O", 0.6404, 0.7099, 0.9098], ["O", 0.6675, 0.8384, 0.9637], ["O", 0.9972, 0.4542, 0.7542], ["Ge", 0.1543, 0.483, 0.9479], ["O", 0.1688, 0.3429, 0.9651], ["Ge", 0.4805, 0.0165, 0.9291], ["O", 0.4098, 0.5522, 0.663], ["O", 0.5412, 0.7387, 0.7108], ["Ga", 0.75, 0.6413, 0.7749], ["Ga", 0.1055, 0.3212, 0.8924], ["O", 0.3503, 0.6325, 0.7627], ["O", 0.9966, 0.3318, 0.921], ["Ge", 0.1022, 0.1561, 0.7906], ["Ge", 0.3413, 0.2729, 0.7376], ["O", 0.6705, 0.8696, 0.6144], ["O", 0.5178, 0.0195, 0.6126], ["O", 0.4343, 0.7136, 0.8667], ["O", 0.7208, 0.204, 0.7729], ["O", 0.2616, 0.3169, 0.7668], ["Ge", 0.3615, 0.6734, 0.6496], ["O", 0.1586, 0.8351, 0.9661], ["O", 0.8463, 0.1777, 0.6123], ["O", 0.5111, 0.0685, 0.8113], ["O", 0.756, 0.6773, 0.8152], ["O", 0.4457, 0.4252, 0.714], ["Ge", 0.6176, 0.0288, 0.7889], ["Ge", 0.5069, 0.7547, 0.7468], ["O", 0.7259, 0.0976, 0.6627], ["O", 0.7252, 0.4695, 0.7599], ["O", 0.7144, 0.3314, 0.7137], ["O", 0.0115, 0.4988, 0.9646], ["Ge", 0.6166, 0.4912, 0.8271], ["Ga", 0.8468, 0.5456, 0.7275], ["O", 0.5098, 0.4629, 0.7979], ["O", 0.9823, 0.487, 0.6127], ["O", 0.4353, 0.1901, 0.7488]]}, "structure_after_r2scan": {"lattice_angstrom": [[9.228, 5.328, 0.0], [-9.228, 5.328, 0.0], [0.0, 0.0, 47.431]], "sites_fractional": [["Si", 0.9987, 0.4988, 0.5783], ["Si", 0.1641, 0.8335, 0.579], ["Si", 0.004, 0.0053, 0.5768], ["Si", 0.1678, 0.3349, 0.5753], ["Si", 0.3326, 0.6656, 0.5777], ["Si", 0.3369, 0.1713, 0.5762], ["Si", 0.4987, 0.4996, 0.5773], ["Si", 0.6651, 0.8387, 0.5797], ["Si", 0.5029, 0.0029, 0.5788], ["Si", 0.6683, 0.3388, 0.5778], ["Si", 0.8342, 0.6743, 0.5778], ["Si", 0.837, 0.1705, 0.5782], ["C", 0.1659, 0.6681, 0.5656], ["C", 0.3335, 0.0004, 0.566], ["C", 0.169, 0.1686, 0.5633], ["C", 0.3344, 0.5016, 0.5638], ["C", 0.4993, 0.8351, 0.565], ["C", 0.5022, 0.3358, 0.5635], ["C", 0.6655, 0.6705, 0.5659], ["C", 0.8343, 0.0014, 0.5653], ["C", 0.6687, 0.1705, 0.5653], ["C", 0.8349, 0.5058, 0.5652], ["C", 0.0015, 0.8373, 0.5645], ["C", 0.0013, 0.3356, 0.5637], ["Si", 0.1663, 0.6669, 0.5252], ["Si", 0.3333, 0.9994, 0.5252], ["Si", 0.1669, 0.1667, 0.524], ["Si", 0.3336, 0.5004, 0.5244], ["Si", 0.5, 0.8336, 0.5251], ["Si", 0.5005, 0.3337, 0.5243], ["Si", 0.6663, 0.6676, 0.5253], ["Si", 0.8331, 0.9998, 0.5251], ["Si", 0.667, 0.1673, 0.5252], ["Si", 0.8336, 0.501, 0.525], ["Si", 0.0002, 0.8338, 0.5247], ["Si", 0.9999, 0.3338, 0.5244], ["C", 0.1667, 0.5, 0.5115], ["C", 0.3333, 0.8333, 0.5115], ["C", 0.1667, 1.0, 0.5115], ["C", 0.3333, 0.3333, 0.5115], ["C", 0.5, 0.6667, 0.5115], ["C", 0.5, 0.1667, 0.5115], ["C", 0.6667, 0.5, 0.5115], ["C", 0.8333, 0.8333, 0.5115], ["C", 0.6667, 1.0, 0.5115], ["C", 0.8333, 0.3333, 0.5115], ["C", 0.0, 0.6667, 0.5115], ["C", 0.0, 0.1667, 0.5115], ["Si", 0.1667, 0.5, 0.4716], ["Si", 0.3333, 0.8333, 0.4716], ["Si", 0.1667, 1.0, 0.4716], ["Si", 0.3333, 0.3333, 0.4716], ["Si", 0.5, 0.6667, 0.4716], ["Si", 0.5, 0.1667, 0.4716], ["Si", 0.6667, 0.5, 0.4716], ["Si", 0.8333, 0.8333, 0.4716], ["Si", 0.6667, 1.0, 0.4716], ["Si", 0.8333, 0.3333, 0.4716], ["Si", 0.0, 0.6667, 0.4716], ["Si", 0.0, 0.1667, 0.4716], ["C", 0.1667, 0.6667, 0.4583], ["C", 0.3333, 0.0, 0.4583], ["C", 0.1667, 0.1667, 0.4583], ["C", 0.3333, 0.5, 0.4583], ["C", 0.5, 0.8333, 0.4583], ["C", 0.5, 0.3333, 0.4583], ["C", 0.6667, 0.6667, 0.4583], ["C", 0.8333, 0.0, 0.4583], ["C", 0.6667, 0.1667, 0.4583], ["C", 0.8333, 0.5, 0.4583], ["C", 0.0, 0.8333, 0.4583], ["C", 0.0, 0.3333, 0.4583], ["Si", 0.1667, 0.6667, 0.4185], ["Si", 0.3333, 0.0, 0.4185], ["Si", 0.1667, 0.1667, 0.4185], ["Si", 0.3333, 0.5, 0.4185], ["Si", 0.5, 0.8333, 0.4185], ["Si", 0.5, 0.3333, 0.4185], ["Si", 0.6667, 0.6667, 0.4185], ["Si", 0.8333, 0.0, 0.4185], ["Si", 0.6667, 0.1667, 0.4185], ["Si", 0.8333, 0.5, 0.4185], ["Si", 0.0, 0.8333, 0.4185], ["Si", 0.0, 0.3333, 0.4185], ["C", 1.0, 0.5, 0.4054], ["C", 0.1667, 0.8333, 0.4054], ["C", 0.0, 0.0, 0.4054], ["C", 0.1667, 0.3333, 0.4054], ["C", 0.3333, 0.6667, 0.4054], ["C", 0.3333, 0.1667, 0.4054], ["C", 0.5, 0.5, 0.4054], ["C", 0.6667, 0.8333, 0.4054], ["C", 0.5, 1.0, 0.4054], ["C", 0.6667, 0.3333, 0.4054], ["C", 0.8333, 0.6667, 0.4054], ["C", 0.8333, 0.1667, 0.4054], ["Si", 1.0, 0.5, 0.3654], ["Si", 0.1667, 0.8333, 0.3654], ["Si", 0.0, 0.0, 0.3654], ["Si", 0.1667, 0.3333, 0.3654], ["Si", 0.3333, 0.6667, 0.3654], ["Si", 0.3333, 0.1667, 0.3654], ["Si", 0.5, 0.5, 0.3654], ["Si", 0.6667, 0.8333, 0.3654], ["Si", 0.5, 1.0, 0.3654], ["Si", 0.6667, 0.3333, 0.3654], ["Si", 0.8333, 0.6667, 0.3654], ["Si", 0.8333, 0.1667, 0.3654], ["C", 0.1667, 0.6667, 0.3521], ["C", 0.3333, 0.0, 0.3521], ["C", 0.1667, 0.1667, 0.3521], ["C", 0.3333, 0.5, 0.3521], ["C", 0.5, 0.8333, 0.3521], ["C", 0.5, 0.3333, 0.3521], ["C", 0.6667, 0.6667, 0.3521], ["C", 0.8333, 0.0, 0.3521], ["C", 0.6667, 0.1667, 0.3521], ["C", 0.8333, 0.5, 0.3521], ["C", 0.0, 0.8333, 0.3521], ["C", 0.0, 0.3333, 0.3521], ["H", 0.1667, 0.6667, 0.3296], ["H", 0.3333, 0.0, 0.3296], ["H", 0.1667, 0.1667, 0.3296], ["H", 0.3333, 0.5, 0.3296], ["H", 0.5, 0.8333, 0.3296], ["H", 0.5, 0.3333, 0.3296], ["H", 0.6667, 0.6667, 0.3296], ["H", 0.8333, 0.0, 0.3296], ["H", 0.6667, 0.1667, 0.3296], ["H", 0.8333, 0.5, 0.3296], ["H", 0.0, 0.8333, 0.3296], ["H", 0.0, 0.3333, 0.3296], ["Si", 0.002, 0.497, 0.9991], ["Si", 0.1663, 0.8309, 0.0011], ["Si", 0.9988, 0.996, 0.9997], ["Si", 0.1656, 0.3299, 0.0005], ["Si", 0.3309, 0.6621, 0.0002], ["Si", 0.3343, 0.1661, 0.0001], ["Si", 0.4987, 0.4971, 0.0007], ["Si", 0.6649, 0.8306, 0.9989], ["Si", 0.496, 0.9973, 0.9997], ["Si", 0.6649, 0.3312, 0.0002], ["Si", 0.8336, 0.6651, 1.0], ["Si", 0.8301, 0.1625, 0.9996], ["C", 0.166, 0.6644, 0.0134], ["C", 0.3318, 0.9987, 0.0133], ["C", 0.1655, 0.1635, 0.0125], ["C", 0.3327, 0.4974, 0.0137], ["C", 0.4987, 0.8309, 0.0123], ["C", 0.4996, 0.3317, 0.0142], ["C", 0.6662, 0.6652, 0.0126], ["C", 0.8321, 0.9965, 0.0125], ["C", 0.6641, 0.1641, 0.0128], ["C", 0.8345, 0.4978, 0.012], ["C", 0.9992, 0.831, 0.0139], ["C", 0.9983, 0.33, 0.0131], ["Si", 0.1663, 0.666, 0.0531], ["Si", 0.3332, 0.0, 0.0531], ["Si", 0.1663, 0.166, 0.0528], ["Si", 0.3332, 0.4995, 0.0532], ["Si", 0.4998, 0.8328, 0.0526], ["Si", 0.4998, 0.3329, 0.0533], ["Si", 0.6667, 0.6667, 0.0528], ["Si", 0.8331, 0.9991, 0.0526], ["Si", 0.6659, 0.1661, 0.0528], ["Si", 0.834, 0.4996, 0.0526], ["Si", 0.9997, 0.833, 0.0532], ["Si", 0.9995, 0.3328, 0.0528], ["C", 0.1667, 0.5, 0.0662], ["C", 0.3333, 0.8333, 0.0662], ["C", 0.1667, 1.0, 0.0662], ["C", 0.3333, 0.3333, 0.0662], ["C", 0.5, 0.6667, 0.0662], ["C", 0.5, 0.1667, 0.0662], ["C", 0.6667, 0.5, 0.0662], ["C", 0.8333, 0.8333, 0.0662], ["C", 0.6667, 1.0, 0.0662], ["C", 0.8333, 0.3333, 0.0662], ["C", 0.0, 0.6667, 0.0662], ["C", 0.0, 0.1667, 0.0662], ["Si", 0.1667, 0.5, 0.1062], ["Si", 0.3333, 0.8333, 0.1062], ["Si", 0.1667, 1.0, 0.1062], ["Si", 0.3333, 0.3333, 0.1062], ["Si", 0.5, 0.6667, 0.1062], ["Si", 0.5, 0.1667, 0.1062], ["Si", 0.6667, 0.5, 0.1062], ["Si", 0.8333, 0.8333, 0.1062], ["Si", 0.6667, 1.0, 0.1062], ["Si", 0.8333, 0.3333, 0.1062], ["Si", 0.0, 0.6667, 0.1062], ["Si", 0.0, 0.1667, 0.1062], ["C", 0.1667, 0.6667, 0.1195], ["C", 0.3333, 0.0, 0.1195], ["C", 0.1667, 0.1667, 0.1195], ["C", 0.3333, 0.5, 0.1195], ["C", 0.5, 0.8333, 0.1195], ["C", 0.5, 0.3333, 0.1195], ["C", 0.6667, 0.6667, 0.1195], ["C", 0.8333, 0.0, 0.1195], ["C", 0.6667, 0.1667, 0.1195], ["C", 0.8333, 0.5, 0.1195], ["C", 0.0, 0.8333, 0.1195], ["C", 0.0, 0.3333, 0.1195], ["Si", 0.1667, 0.6667, 0.1593], ["Si", 0.3333, 0.0, 0.1593], ["Si", 0.1667, 0.1667, 0.1593], ["Si", 0.3333, 0.5, 0.1593], ["Si", 0.5, 0.8333, 0.1593], ["Si", 0.5, 0.3333, 0.1593], ["Si", 0.6667, 0.6667, 0.1593], ["Si", 0.8333, 0.0, 0.1593], ["Si", 0.6667, 0.1667, 0.1593], ["Si", 0.8333, 0.5, 0.1593], ["Si", 0.0, 0.8333, 0.1593], ["Si", 0.0, 0.3333, 0.1593], ["C", 1.0, 0.5, 0.1724], ["C", 0.1667, 0.8333, 0.1724], ["C", 0.0, 0.0, 0.1724], ["C", 0.1667, 0.3333, 0.1724], ["C", 0.3333, 0.6667, 0.1724], ["C", 0.3333, 0.1667, 0.1724], ["C", 0.5, 0.5, 0.1724], ["C", 0.6667, 0.8333, 0.1724], ["C", 0.5, 1.0, 0.1724], ["C", 0.6667, 0.3333, 0.1724], ["C", 0.8333, 0.6667, 0.1724], ["C", 0.8333, 0.1667, 0.1724], ["Si", 1.0, 0.5, 0.2123], ["Si", 0.1667, 0.8333, 0.2123], ["Si", 0.0, 0.0, 0.2123], ["Si", 0.1667, 0.3333, 0.2123], ["Si", 0.3333, 0.6667, 0.2123], ["Si", 0.3333, 0.1667, 0.2123], ["Si", 0.5, 0.5, 0.2123], ["Si", 0.6667, 0.8333, 0.2123], ["Si", 0.5, 1.0, 0.2123], ["Si", 0.6667, 0.3333, 0.2123], ["Si", 0.8333, 0.6667, 0.2123], ["Si", 0.8333, 0.1667, 0.2123], ["C", 0.1667, 0.6667, 0.2256], ["C", 0.3333, 0.0, 0.2256], ["C", 0.1667, 0.1667, 0.2256], ["C", 0.3333, 0.5, 0.2256], ["C", 0.5, 0.8333, 0.2256], ["C", 0.5, 0.3333, 0.2256], ["C", 0.6667, 0.6667, 0.2256], ["C", 0.8333, 0.0, 0.2256], ["C", 0.6667, 0.1667, 0.2256], ["C", 0.8333, 0.5, 0.2256], ["C", 0.0, 0.8333, 0.2256], ["C", 0.0, 0.3333, 0.2256], ["H", 0.1667, 0.6667, 0.2482], ["H", 0.3333, 0.0, 0.2482], ["H", 0.1667, 0.1667, 0.2482], ["H", 0.3333, 0.5, 0.2482], ["H", 0.5, 0.8333, 0.2482], ["H", 0.5, 0.3333, 0.2482], ["H", 0.6667, 0.6667, 0.2482], ["H", 0.8333, 0.0, 0.2482], ["H", 0.6667, 0.1667, 0.2482], ["H", 0.8333, 0.5, 0.2482], ["H", 0.0, 0.8333, 0.2482], ["H", 0.0, 0.3333, 0.2482], ["Ge", 0.5761, 0.5351, 0.7144], ["O", 0.1396, 0.4168, 0.8657], ["O", 0.5066, 0.3472, 0.9153], ["O", 0.2935, 0.2419, 0.6564], ["Ge", 0.4645, 0.344, 0.6337], ["O", 0.2222, 0.2086, 0.8827], ["O", 0.5389, 0.862, 0.7585], ["O", 0.8202, 0.1506, 0.9662], ["O", 0.7584, 0.9732, 0.9115], ["O", 0.2837, 0.4835, 0.8147], ["O", 0.0156, 0.8172, 0.9153], ["Ga", 0.7715, 0.4523, 0.6445], ["O", 0.9621, 0.1039, 0.8686], ["O", 0.6257, 0.1416, 0.9182], ["Ge", 0.7911, 0.8167, 0.8179], ["O", 0.1146, 0.9603, 0.772], ["Ga", 0.9078, 0.2421, 0.7817], ["O", 0.1629, 0.3218, 0.61], ["Ge", 0.9527, 0.8285, 0.756], ["O", 0.7326, 0.8036, 0.8563], ["O", 0.1466, 0.829, 0.6141], ["O", 0.8487, 0.3486, 0.6608], ["O", 0.5941, 0.5889, 0.7522], ["Ga", 0.9691, 0.3277, 0.6346], ["O", 0.1702, 0.1996, 0.8237], ["Ga", 0.5733, 0.6423, 0.8748], ["O", 0.4511, 0.8106, 0.6582], ["O", 0.9582, 0.2991, 0.8183], ["O", 0.9376, 0.8701, 0.721], ["O", 0.4778, 0.988, 0.9658], ["Ge", 0.0849, 0.9256, 0.6974], ["O", 0.3376, 0.1879, 0.6111], ["Ga", 0.0719, 0.6346, 0.6811], ["O", 0.9097, 0.6473, 0.7574], ["Ge", 0.2572, 0.5932, 0.8847], ["Ge", 0.028, 0.3643, 0.723], ["O", 0.9342, 0.6381, 0.6564], ["O", 0.8043, 0.7929, 0.7791], ["O", 0.9895, 0.5061, 0.7108], ["Ge", 0.1419, 0.1747, 0.632], ["O", 0.4661, 0.8237, 0.9198], ["O", 0.4907, 0.4879, 0.6117], ["O", 0.0571, 0.2403, 0.657], ["Ga", 0.7982, 0.1604, 0.9294], ["O", 0.1578, 0.8127, 0.6977], ["O", 0.3262, 0.6501, 0.6114], ["Ge", 0.1667, 0.8518, 0.8945], ["O", 0.3236, 0.9837, 0.912], ["O", 0.1999, 0.4035, 0.7134], ["O", 0.6737, 0.3217, 0.8287], ["Ge", 0.5924, 0.9402, 0.637], ["O", 0.1653, 0.6879, 0.8875], ["Ga", 0.0957, 0.0525, 0.8554], ["O", 0.3165, 0.6431, 0.9657], ["O", 0.6764, 0.8926, 0.8123], ["Ge", 0.6205, 0.8107, 0.929], ["O", 0.8487, 0.6778, 0.9652], ["Ge", 0.1297, 0.3542, 0.8301], ["Ge", 0.9951, 0.7969, 0.6345], ["Ga", 0.3521, 0.4336, 0.7841], ["O", 0.0023, 0.9808, 0.9648], ["O", 0.6569, 0.3526, 0.6123], ["O", 0.5931, 0.4031, 0.6603], ["O", 0.1352, 0.9107, 0.863], ["Ge", 0.5017, 0.3369, 0.9511], ["O", 0.8406, 0.699, 0.6127], ["Ge", 0.5723, 0.1355, 0.841], ["O", 0.6786, 0.0863, 0.8598], ["O", 0.2416, 0.496, 0.9158], ["O", 0.0391, 0.9335, 0.6612], ["O", 0.7428, 0.5624, 0.7057], ["Ga", 0.7668, 0.1971, 0.6874], ["O", 0.161, 0.5568, 0.6614], ["Ga", 0.4151, 0.2607, 0.8841], ["O", 0.6536, 0.3359, 0.9656], ["Ge", 0.0053, 0.8273, 0.9516], ["O", 0.9524, 0.1008, 0.7754], ["O", 0.1991, 0.1034, 0.7097], ["O", 0.0276, 0.0139, 0.6123], ["O", 0.5322, 0.4575, 0.8615], ["O", 0.4336, 0.1476, 0.8579], ["O", 0.9081, 0.197, 0.7091], ["Ga", 0.6132, 0.2106, 0.75], ["O", 0.4984, 0.4865, 0.966], ["Ga", 0.7644, 0.9868, 0.8715], ["O", 0.35, 0.1807, 0.9653], ["O", 0.9766, 0.9477, 0.8216], ["Ga", 0.234, 0.3571, 0.679], ["O", 0.6183, 0.6678, 0.9117], ["O", 0.6628, 0.826, 0.9643], ["O", 0.9933, 0.3899, 0.7576], ["Ge", 0.1697, 0.4861, 0.9501], ["O", 0.1687, 0.3365, 0.9657], ["Ge", 0.4713, 0.9872, 0.9293], ["O", 0.3839, 0.5111, 0.6608], ["O", 0.5238, 0.6704, 0.7099], ["Ga", 0.7216, 0.5692, 0.7773], ["Ga", 0.0844, 0.2614, 0.8931], ["O", 0.3386, 0.5653, 0.7619], ["O", 0.9766, 0.291, 0.9175], ["Ge", 0.0892, 0.0881, 0.7917], ["Ge", 0.3236, 0.2004, 0.7364], ["O", 0.6598, 0.8525, 0.6144], ["O", 0.5095, 0.0059, 0.6134], ["O", 0.4183, 0.6658, 0.8671], ["O", 0.7062, 0.1372, 0.7739], ["O", 0.2518, 0.2448, 0.7677], ["Ge", 0.3378, 0.6344, 0.6477], ["O", 0.1574, 0.8291, 0.9662], ["O", 0.8472, 0.1725, 0.6121], ["O", 0.4955, 0.0107, 0.8121], ["O", 0.7507, 0.6197, 0.8184], ["O", 0.4277, 0.3578, 0.7154], ["Ge", 0.5981, 0.9625, 0.7901], ["Ge", 0.4951, 0.6901, 0.7461], ["O", 0.6993, 0.0466, 0.6638], ["O", 0.7051, 0.4011, 0.7616], ["O", 0.699, 0.2715, 0.7154], ["O", 0.0194, 0.4955, 0.9639], ["Ge", 0.605, 0.4397, 0.8295], ["Ga", 0.8242, 0.4819, 0.7291], ["O", 0.5139, 0.4271, 0.798], ["O", 0.9832, 0.4795, 0.6124], ["O", 0.4188, 0.1202, 0.7491]]}, "definitions": "The barrier for holes is the channel's valence edge less the insulator's, and that for electrons is the insulator's conduction edge less the channel's. By our own rule, the glass's valence edge passes over one filled level for every 20 anions, which in oxides usually puts it 0.2 to 0.7 eV under the highest, and with nitrogen can put it further. Its conduction edge passes over up to as many empty levels that are spread over fewer than ten atoms.", "run_times": ["r²SCAN and HSE06 on the channel's crystal (8 atoms): 8 s on 16 vCPUs (Intel Xeon).", "melt, quench and vibrations of the glass with PET-MAD, 6 runs (112 atoms): 1,883 to 3,172 s each on 4 vCPUs (AMD EPYC).", "r²SCAN relaxation of the glass in the DFT code, 6 runs (112 atoms): 170 to 503 s each on 16 vCPUs (AMD EPYC, Intel Xeon).", "levels of the glass in the DFT code, once with HSE06 and twice with dielectric-dependent PBE0, 6 runs (112 atoms): 434 to 572 s each on 16 vCPUs (AMD EPYC).", "melt and quench of the insulator on the channel with PET-MAD, 10 runs (292 atoms): 1,064 to 2,584 s each on 16 vCPUs (AMD EPYC).", "r²SCAN relaxation of the stack in the DFT code, 10 runs (388 atoms): 235 to 606 s each on 16 vCPUs (AMD EPYC, Intel Xeon)."]}